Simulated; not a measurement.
{"formula": "Y3ScC2Se2", "space_group": "P3m1", "property": "band gap", "method": {"name": "HSE06, without phonons or spin–orbit coupling, but for the values that name the coupling", "program": "dft", "known_error": "In our tests on 27 semiconductors to which it gave under 1 eV, HSE06 missed the measured gap by 0.2 eV on average."}, "notes": ["The change that spin–orbit coupling makes to the gap is from HSE06 made self-consistent with it.", "In our tests on 16 gaps under 4 eV, HSE06 with the coupling was 0.2 eV narrower than measured on average, and it can be 1 eV narrower in an ionic crystal."], "values": {"band_gap_eV": 0.42, "gap_type": "indirect", "valence_top_at": "Γ", "conduction_bottom_at": "M", "least_direct_gap_eV": 1.07, "least_direct_gap_at": "M", "band_gap_with_spin_orbit_eV": 0.33, "least_direct_gap_with_spin_orbit_eV": 1.07}, "structure": {"cell": {"a": 3.705, "c": 13.01}, "sites": [["Y", "1a", 0, 0, 0], ["Y", "1a", 0, 0, 0.3073], ["Y", "1b", "1/3", "2/3", 0.5132], ["Sc", "1b", "1/3", "2/3", 0.8064], ["C", "1c", "2/3", "1/3", 0.4105], ["C", "1c", "2/3", "1/3", 0.8985], ["Se", "1a", 0, 0, 0.668], ["Se", "1b", "1/3", "2/3", 0.154]], "relaxed_in": "r²SCAN", "starting_structure": "a calculated one from the Open Quantum Materials Database"}, "ground_state": {"method": "r²SCAN", "program": "dft", "energy_above_hull_meV_per_atom": 32, "band_gap_eV": 0.12, "magnetic_order": "none"}, "run_times": {"this_property": ["HSE06 single point with band energies (8 atoms, 144 k-points, bands at 2 k-points): 37 s on 16 vCPUs (AMD EPYC).", "r²SCAN+SOC single point with band energies (8 atoms, 98 k-points, with a search for the band edges over many further k-points): 9 s on 16 vCPUs (AMD EPYC).", "HSE06+SOC single point (8 atoms, 144 k-points): 3.5 min on 16 vCPUs (AMD EPYC).", "Together these used 69 vCPU-minutes."]}}